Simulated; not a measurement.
{"guest": "Zn", "face": "Ir(211)", "about": "Zn in place of Ir, from the face inwards. That bears on whether it gathers at the face of a growing film of Ir, or is buried in it. The face was cut from the crystal with a = 3.86 Å. It has (111) terraces three atoms wide, between (100) steps.", "method": "Plane-wave PAW DFT in VASP 6.6.1, with its usual datasets at 450 eV. rev-vdW-DF2 made the structures, from the proposals of the learned potential PET-MAD. RPBE, BEEF-vdW and r²SCAN+rVV10 are single points on those, with all lengths scaled to each one's own lattice. The face is an ideal one, in a small cell with no other defect, and energies are electronic unless they say otherwise. The slab is Ir56, 10.1 Å thick with its lowest 16 atoms held, in a cell of 0.73 nm² by 23.7 Å. Its k-mesh is 3×3 for structures and 4×4 shifted for energies, which are extrapolated from a Gaussian smearing of 0.2 eV, and have a dipole correction. The slab's runs have no spin, and each state was tested for a magnet from one start in rev-vdW-DF2. Against rev-vdW-DF2's, lengths are +0.7% in RPBE, +0.6% in BEEF-vdW, -0.4% in r²SCAN+rVV10. The guest is counted from solid Zn, and the atom that it replaces from solid Ir.", "search": "One Ir atom was replaced in each of 4 of its planes. At each site, PET-MAD relaxed 32 starts up to 1.5 Å off the site, and DFT the lowest one or two that stayed within 2.4 Å of it and left the other atoms on theirs. Any structure in which whole planes of the film had slid was set aside, even if lower, since these values are for the unfaulted film. The guest may be lower between the atoms, on top of the face, or where a neighbour has filled the site, none of which is sought here, and nor is any barrier.", "known_errors": ["Our check against measurements, mostly quoted ones, had only lone atoms in pure metals, with no halogen and only two on a lattice site. It added the interstitials' zero-point energies. For the deepest H's energy against the enthalpy of solution in the bulk, in 14 cases (H), rev-vdW-DF2 was off by a mean 0.11 eV (24% of their mean size), and by 21% in the changes between them, which met our mark. The first figure is 42% in RPBE, 52% in BEEF-vdW and 23% in r²SCAN+rVV10. For the face's state against the deepest, beside the enthalpy of segregation, in 15 cases (C, S, Si and H), rev-vdW-DF2 was off by a mean 0.29 eV (23% of their mean size), and by 56% in the changes between them, which missed our mark. The first figure is 25% in RPBE, 25% in BEEF-vdW and 30% in r²SCAN+rVV10. Those on a lattice site were off by 0.70 eV (50%) and 0.75 eV (79%), against measurements that we had marked beforehand as weak.", "In random samples, the differences between a case's states and tops moved by a mean 0.01 eV (1% of their mean size) and at most 0.10 eV, in 174 cases, with two more k-points each way in rev-vdW-DF2. Lone atoms' formation energies then moved by a mean 0.01 eV (1% of their mean size) and at most 0.14 eV, in 171 cases. The Bader charges' grid wasn't tested.", "Our DFT code, a second code with its own datasets, differed on the energies between states and tops by a mean 0.02 eV (1% of their mean size) and at most 0.14 eV, in 122 cases, and in r²SCAN+rVV10 by a mean 0.02 eV (1% of their mean size) and at most 0.15 eV, in 122 cases. It didn't repeat the formation energies.", "On lattice sites, a larger slab moved those differences in rev-vdW-DF2 by a mean 0.11 eV (13% of their mean size) and at most 0.53 eV, in 18 cases, and the formation energies by a mean 0.09 eV (5% of their mean size) and at most 0.59 eV, in 20 cases.", "Between the atoms, a larger slab moved those differences in rev-vdW-DF2 by a mean 0.08 eV (4% of their mean size) and at most 0.37 eV, in 9 cases, and the formation energies by a mean 0.05 eV (4% of their mean size) and at most 0.20 eV, in 9 cases.", "With three times the starts, on the same potential, 1 of 119 states and 1 of 15 tops were new or over 0.05 eV lower."], "sites": [{"site_under_the_outermost_atoms_Å": 0.0, "the_guest_lies": "in the site", "formation_energy_eV": {"rev-vdW-DF2": -1.34, "RPBE": -1.21, "BEEF-vdW": -1.29, "r²SCAN+rVV10": -1.37, "range": "0.16 eV, 12% of their mean size", "signs": "agree"}, "energy_over_that_at_4.6_Å_eV": {"rev-vdW-DF2": -1.47, "RPBE": -1.3, "BEEF-vdW": -1.37, "r²SCAN+rVV10": -1.33, "range": "0.17 eV, 12% of their mean size", "signs": "agree"}, "in_rev-vdW-DF2": {"move_off_the_site_Å": 0.12, "height_over_the_clean_face's_outermost_atoms_Å": 0.12, "nearest_neighbours_Å": {"Ir": [2.71, 2.71, 2.72, 2.72, 2.77, 2.79, 2.79]}, "bader_charge_e": 0.42, "largest_move_of_a_film_atom_Å": 0.06, "it_and_its_neighbours_Å": "Zn 0.00 0.00 0.12; Ir -2.56 0.31 -0.72; Ir -0.82 2.45 -0.72; Ir 0.93 0.99 -2.23; Ir -0.78 -1.11 -2.23; Ir 1.80 -1.47 -1.40; Ir 1.76 2.16 0.00; Ir -1.77 -2.16 0.00"}}, {"site_under_the_outermost_atoms_Å": 0.7, "the_guest_lies": "in the site", "formation_energy_eV": {"rev-vdW-DF2": -0.9, "RPBE": -0.84, "BEEF-vdW": -0.9, "r²SCAN+rVV10": -0.99, "range": "0.15 eV, 17% of their mean size", "signs": "agree"}, "energy_over_that_at_4.6_Å_eV": {"rev-vdW-DF2": -1.02, "RPBE": -0.93, "BEEF-vdW": -0.98, "r²SCAN+rVV10": -0.95, "range": "0.09 eV, 9% of their mean size", "signs": "agree"}, "in_rev-vdW-DF2": {"move_off_the_site_Å": 0.4, "height_over_the_clean_face's_outermost_atoms_Å": -0.37, "nearest_neighbours_Å": {"Ir": [2.66, 2.66, 2.67, 2.67, 2.78, 2.79, 2.97, 2.97, 3.09]}, "bader_charge_e": 0.53, "largest_move_of_a_film_atom_Å": 0.09, "it_and_its_neighbours_Å": "Zn 0.00 0.00 -0.37; Ir -2.44 0.21 -1.41; Ir -0.70 2.35 -1.41; Ir 2.61 -0.45 -0.02; Ir 0.97 -2.46 -0.02; Ir -1.57 -2.27 -0.71; Ir 1.91 1.99 -0.72; Ir -0.69 -1.18 -3.01; Ir 1.01 0.91 -3.01; Ir 1.89 -1.55 -2.26"}}, {"site_under_the_outermost_atoms_Å": 2.2, "the_guest_lies": "in the site", "formation_energy_eV": {"rev-vdW-DF2": -0.38, "RPBE": -0.39, "BEEF-vdW": -0.43, "r²SCAN+rVV10": -0.6, "range": "0.22 eV, 49% of their mean size", "signs": "agree"}, "energy_over_that_at_4.6_Å_eV": {"rev-vdW-DF2": -0.51, "RPBE": -0.49, "BEEF-vdW": -0.51, "r²SCAN+rVV10": -0.56, "range": "0.07 eV, 14% of their mean size", "signs": "agree"}, "in_rev-vdW-DF2": {"move_off_the_site_Å": 0.06, "height_over_the_clean_face's_outermost_atoms_Å": -2.31, "nearest_neighbours_Å": {"Ir": [2.63, 2.63, 2.65, 2.68, 2.68, 2.74, 2.75, 2.75, 2.75, 2.75, 2.79, 2.79]}, "bader_charge_e": 0.62, "largest_move_of_a_film_atom_Å": 0.07, "it_and_its_neighbours_Å": "Zn 0.00 0.00 -2.31; Ir -0.91 -1.00 -0.06; Ir 0.80 1.10 -0.06; Ir 1.71 -1.40 -3.77; Ir 0.86 1.09 -4.60; Ir -0.89 -1.06 -4.60; Ir -1.73 1.41 -0.73; Ir -0.90 2.50 -3.03; Ir -2.62 0.38 -3.03; Ir -1.74 -2.13 -2.25; Ir 1.74 2.13 -2.25; Ir 0.85 -2.47 -1.35; Ir 2.59 -0.34 -1.35"}}, {"site_under_the_outermost_atoms_Å": 4.6, "the_guest_lies": "in the site", "formation_energy_eV": {"rev-vdW-DF2": 0.12, "RPBE": 0.1, "BEEF-vdW": 0.08, "r²SCAN+rVV10": -0.04, "range": "0.16 eV, of values near zero", "signs": "differ"}, "in_rev-vdW-DF2": {"move_off_the_site_Å": 0.01, "height_over_the_clean_face's_outermost_atoms_Å": -4.6, "nearest_neighbours_Å": {"Ir": [2.72, 2.72, 2.72, 2.72, 2.72, 2.72, 2.72, 2.74, 2.74, 2.74, 2.76, 2.76]}, "bader_charge_e": 0.59, "largest_move_of_a_film_atom_Å": 0.03, "it_and_its_neighbours_Å": "Zn 0.00 0.00 -4.60; Ir 0.88 1.04 -6.94; Ir -0.84 -1.07 -6.94; Ir -0.85 -1.06 -2.25; Ir 0.87 1.04 -2.24; Ir 1.73 -1.42 -6.14; Ir -0.86 2.47 -5.37; Ir -2.59 0.35 -5.37; Ir -1.74 1.42 -3.03; Ir 0.86 -2.47 -3.78; Ir 2.59 -0.35 -3.78; Ir 1.75 2.13 -4.59; Ir -1.74 -2.14 -4.59"}}], "run_times": ["rev-vdW-DF2 single points on a crystal at several volumes in VASP, 2 runs (1 to 2 atoms): 359 to 471 s each on 16 vCPUs (AMD EPYC).", "RPBE single points on a crystal at several volumes in VASP, 2 runs (1 to 2 atoms): 35 to 47 s each on 16 vCPUs (AMD EPYC).", "BEEF-vdW single points on a crystal at several volumes in VASP, 2 runs (1 to 2 atoms): 226 to 263 s each on 16 vCPUs (Intel Xeon).", "r²SCAN+rVV10 single points on a crystal at several volumes in VASP, 2 runs (1 to 2 atoms): 80 to 166 s each on 16 vCPUs (AMD EPYC).", "a search with the learned potential PET-MAD, 5 runs (56 atoms): 33 to 58 s each on 16 vCPUs (AMD EPYC).", "rev-vdW-DF2 relaxation of a slab in VASP, with the learned potential PET-MAD choosing the steps, 6 runs (56 atoms): 620 to 1,152 s each on 16 vCPUs (AMD EPYC, Intel Xeon).", "rev-vdW-DF2 single point on a slab in VASP, with Bader's charges by critic2, 5 runs (56 atoms): 456 to 628 s each on 16 vCPUs (AMD EPYC, Intel Xeon).", "RPBE, BEEF-vdW and r²SCAN+rVV10 single points on a slab in VASP, 5 runs (56 atoms): 2,216 to 4,502 s each on 16 vCPUs (AMD EPYC, Intel Xeon).", "rev-vdW-DF2 test for spin in VASP, 5 runs (56 atoms): 1,510 to 2,151 s each on 16 vCPUs (AMD EPYC, Intel Xeon)."]}